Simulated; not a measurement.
{"formula": "Cu2FeSiS4", "space_group": "Pmn2_1", "property": "refractive index and optical absorption", "method": {"name": "r²SCAN by independent particles, moved to HSE06's gap, without excitons, local fields, phonons or spin–orbit coupling", "program": "dft", "known_error": "We have no test on magnets, and in our tests on 54 other crystals with direct gaps over 1.2 eV, it missed the refractive index measured below the gap by 3% on average."}, "notes": ["HSE06 can open a false gap in a magnetic chalcogenide, pnictide or intermetallic compound of V, Cr, Fe, Co or Ni that is really a metal, or make a real gap far too wide: in one of our tests three times the measured one.", "The onsets share the error of HSE06's gap. In our tests on 44 magnetic insulators of 3d metals, HSE06 missed the measured gap, mostly an edge of absorption, by 0.7 eV on average, and was usually too wide.", "The remaining notes are on the crystal's structure and ground state.", "r²SCAN can choose the wrong magnetic order, or give one to a crystal that really has none."], "caution": "Some of these results are doubtful; see the notes after them.", "values": {"refractive_index_at_long_wavelengths": 2.55, "electronic_permittivity": 6.48, "refractive_index_at_589_nm": 2.75, "refractive_index_at_589_nm_by_polarisation": {"along a": 2.67, "along b": 2.82, "along c": 2.75}, "birefringence_at_long_wavelengths": 0.094, "birefringence_at_589_nm": 0.144, "abbe_number": null, "onset_of_direct_absorption_at_1_per_μm_eV": 2.61, "onset_above_band_gap_eV": 0.1, "onset_of_direct_absorption_at_10_per_μm_eV": 2.85, "direct_absorption_at_589_nm_per_μm": 0, "efficiency_of_an_ideal_solar_cell_0.5_μm_thick_by_direct_absorption_percent": 9.7}, "structure": {"cell": {"a": 7.388, "b": 6.343, "c": 6.106}, "sites": [["Cu", "4b", 0.2483, 0.1737, 0], ["Fe", "2a", 0, 0.3442, 0.4879], ["Si", "2a", 0, 0.6707, 0.9896], ["S", "2a", 0, 0.3523, 0.8717], ["S", "2a", 0, 0.6789, 0.3422], ["S", "4b", 0.2372, 0.832, 0.8726]], "relaxed_in": "r²SCAN", "starting_structure": "a calculated one from the Materials Project"}, "ground_state": {"method": "r²SCAN", "program": "dft", "energy_above_hull_meV_per_atom": 0, "magnetic_order": "antiferromagnetic"}, "notes_on_the_results": {"notes": ["Every transition is moved up by 1.70 eV, which makes the least direct gap 2.61 eV, as in HSE06. The band gap in HSE06 is 2.51 eV, and without phonons nothing is absorbed between the two.", "The transition across r²SCAN's least direct gap is weak: its Kane energy 2|p|²/m is 0.02 eV, as a mean over polarisations (0.03 along a, 0.01 along b and 0.01 along c). That is summed over the 2 transitions within about 0.03 eV of the lowest. The first transition at that point whose mean Kane energy is 1 eV or more lies 3.01 eV higher.", "The polarisations' onsets lie close together: their spread, from where one reaches 1 per μm to where all do, is 0.01 eV.", "Up to 10 eV, the mean ε₂, smoothed, has peaks of 5.0 at 3.5 eV, 8.0 at 6.6 eV and 7.8 at 9.4 eV.", "The mean index rises by 0.2760 from 656 to 486 nm, for an Abbe number of 6.3, which doesn't count, since the crystal absorbs at or near those wavelengths.", "Sunlight (AM1.5G) offers 6.0 mA/cm² above the band gap of 2.51 eV, of which a film 500 nm thick on a mirror, with no reflection at its front, absorbs 4.8. With only the radiative loss of a perfect absorber with that gap, a film's efficiency would be 9.7%. That is as uncertain as the absorption near the edge.", "The shift exceeds the gap that it corrects, so the strength of the absorption near the edge is uncertain. Where that absorption is strong, the index is uncertain too, even at long wavelengths. In a magnet one shift for all transitions is crude, and those within an ion's own shell, which colour many such crystals, are missing.", "The order of its spins splits polarisations that the given structure makes alike, so the spread of the onsets is unsure, and the birefringence may owe something to that order.", "The remaining notes are on the crystal's structure and ground state.", "Without a U, the gap in r²SCAN of a compound with moments on an open d shell can be several times too narrow."]}, "run_times": {"this_property": ["HSE06 single point with band energies (32 atoms, 16 k-points, bands at 3 k-points, spin-polarised): 9.0 min on 32 vCPUs (AMD EPYC).", "r²SCAN single point with independent-particle optics, 2 runs (32 atoms, 75 k-points, spin-polarised): 86 s (1 k-point for the optics, 64 empty bands) and 63 min (133 empty bands) on 16 vCPUs (AMD EPYC).", "Together these used 22 vCPU-hours."]}}